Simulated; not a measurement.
{"formula": "Ti3S4", "space_group": "C2/m", "property": "relaxed structure and formation energy", "method": {"name": "r²SCAN", "program": "dft", "known_error": "On compounds other than oxides and halides in our tests, it missed measured formation enthalpies by 0.06 eV per atom and volumes by 1.6% on average. Its competing phases and elements may have used any of our builds. Put on one zero, their energies agreed within 0.13 meV per atom in nine of ten, but about one magnetic run in fifty ended in another state."}, "notes": ["A learned potential took the relaxation's first steps, and DFT finished it. No distortion of lower symmetry was looked for, except any that an order of spins or orbitals brings, so the crystal may be unstable against one.", "The hull is built from a list of measured and predicted phases of these elements, in the same method. Most of those were relaxed by a learned potential and then loosely by DFT, which in a few left the potential's cell as it was.", "In our tests the cohesive energies of 22 transition metals missed by 0.4 eV per atom on average, and a compound carries its elements' errors in proportion.", "The states at the Fermi level are averaged over about 0.1 eV.", "A label such as Ti1 counts that element's sites, in the structure's order.", "The formation energy is relative to ω-Ti (lower in r²SCAN than its usual form) and orthorhombic S₈.", "Without a U, r²SCAN can turn an insulating sulfide or selenide with moments into a metal, as r²SCAN did GaV₄S₈ in our tests, though most such metals had no gap in HSE06 either.", "r²SCAN can give a metal moments that are too large, or that the real one lacks, and can choose the wrong order."], "caution": "Some of these results are doubtful; see the notes after them.", "structure": {"cell": {"a": 13.25, "b": 3.378, "c": 6.015, "beta": 116.56}, "sites": [["Ti", "2a", 0, 0, 0], ["Ti", "4i", 0.2548, 0, 0.2778], ["S", "4i", 0.1208, 0, 0.4502], ["S", "4i", 0.3691, 0, 0.0335]], "relaxed_in": "r²SCAN", "before_relaxation": {"source": "a calculated one from the Alexandria database", "space_group": "C2/m", "cell": {"a": 13.267, "b": 3.367, "c": 6.023, "beta": 116.69}, "sites": [["Ti", "2a", 0, 0, 0], ["Ti", "4i", 0.2538, 0, 0.2794], ["S", "4i", 0.1193, 0, 0.4496], ["S", "4i", 0.3705, 0, 0.0374]]}}, "values": {"formation_energy_eV_per_atom": -1.628, "energy_above_hull_meV_per_atom": 35, "cohesive_energy_eV_per_atom": 5.32, "band_gap_eV": 0.0, "states_at_fermi_level_per_eV_per_atom": 0.54, "unenhanced_sommerfeld_coefficient_mJ_per_K2_per_mol_of_atoms": 1.27, "density_g_per_cm3": 3.75, "volume_Å3_per_atom": 17.2, "magnetic_order": "ferromagnetic", "kind_of_order_is_decided_in_this_method": false, "net_moment_μB_per_formula_unit": 1.21, "dimensions_of_bonding": 3, "is_polar": false, "nearest_neighbours_Å": {"Ti–S": 2.42}, "neighbours": {"Ti1": "6 S (2 at 2.45 and 4 at 2.49 Å) and 2 Ti at 3.02 Å [TiS₆ octahedron, angles 85 to 95°]", "Ti2": "6 S (3 at 2.42, 2 at 2.51 and 1 at 2.54 Å) and 3 Ti (1 at 3.02 and 2 at 3.21 Å) [TiS₆ octahedron, angles 85 to 97°]", "S1": "4 Ti (3 at 2.42 and 1 at 2.45 Å)", "S2": "5 Ti (2 at 2.49, 2 at 2.51 and 1 at 2.54 Å)"}, "lowest_mixture_of_other_formulas": [{"formula": "Ti2S3", "space_group": "Cc", "share_of_atoms": 0.714, "formation_energy_eV_per_atom": -1.641, "structure_is_by_analogy": true}, {"formula": "TiS", "space_group": "P-6m2", "share_of_atoms": 0.286, "formation_energy_eV_per_atom": -1.651, "structure_is_from": "the Materials Project"}], "energy_above_that_mixture_meV_per_atom": 15}, "measured": ["Measured: density 3.798 g/cm³ (monoclinic superstructure of NiAs type, powder, pycnometry)."], "notes_on_the_results": {"notes": ["Through its 6 S, Ti1 shares faces with 2 Ti, edges with 2 Ti, and corners with 12 Ti (Ti–S–Ti 130 to 132°). Through its 6 S, Ti2 shares a face with 1 Ti, edges with 6 Ti, and corners with 6 Ti (Ti–S–Ti 130 to 132°).", "The crystal lies 35 meV per atom above another structure of this formula, one built by analogy with a form of Ti₃Se₄, in space group P6_3/m. That structure has a formation energy of −1.663 eV per atom and 18.9 Å³ per atom, and is listed with 14 atoms in its primitive cell. On its own mesh of k-points, that structure's gap is zero in r²SCAN.", "The relaxed crystal is itself among the listed phases, one built by analogy with a form of Ti₃Se₄.", "The magnetic order is undecided, since the lowest states are too close to rank with confidence."]}, "run_times": {"relaxation_and_ground_state": ["The learned potential PET-MAD, first guess at the structure, which DFT may not use (7 atoms): 12 s on 4 vCPUs (Intel Xeon).", "r²SCAN single point, 11 runs: from 6 s (7 atoms, 288 k-points, light settings) to 96 s (7 atoms, 864 k-points, spin-polarised) on 4 vCPUs, summing to 4.0 min.", "r²SCAN single point, 2 runs (spin-polarised, light settings): 9 s (14 atoms, 144 k-points) and 22 s (28 atoms, 100 k-points) on 16 vCPUs.", "r²SCAN single point, 4 runs (spin-polarised): from 3 s (14 atoms, 162 k-points, light settings) to 3 s (28 atoms, 100 k-points, light settings) on one H100 GPU, summing to 13 s.", "r²SCAN relaxation, 2 runs (spin-polarised): 8 s (7 atoms, 384 k-points, 6 steps) and 24 s (14 atoms, 432 k-points, 5 steps) on 16 vCPUs (AMD EPYC).", "r²SCAN single point with band energies (7 atoms, 864 k-points, bands at 483 k-points, spin-polarised): 13 s on 16 vCPUs (AMD EPYC).", "Together these used 37 vCPU-minutes and 13 s of an H100."]}}